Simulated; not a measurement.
{"formula": "Ba3Co4Ga4", "space_group": "I-42m", "property": "orbital make-up of the electronic states", "method": {"name": "r²SCAN, with Löwdin's projections of the states", "program": "our DFT code", "known_error": "In our tests on 61 crystals, our DFT code and VASP agreed within 0.05 eV on a centre and 1 point on a share nine times in ten, but another choice of orbitals often changes a share by 10 to 60% of itself, and typically moves a centre by 0.1 eV, or by 0.3 for an early metal's d and 0.7 for a metal's p."}, "notes": ["Our DFT code projects the states on free atoms' orbitals, made orthogonal by Löwdin's method, and our own script averages over energy, so counts and shares are approximate.", "A shell's centre is the mean energy of the middle 80% of its filled states, over all its element's atoms, and its marks are the means around their 10% and 90% points. Its count includes its share of the bonds, so a formally empty shell has one too.", "Energies are from the Fermi level, and states are counted down to −12 eV, or −17 for Ba 5p, Ga 4s and Ga 4p. A shell may have gaps between its marks, so its centre is a mean and needn't be a level. Weight in a distant band can pull a mark far out, and the centre too.", "Densities of states are of both spins, and are converged to about 5%, except beside narrow peaks and in dips. Those at the Fermi level are averaged over about 0.1 eV, so beside a steep edge they take in its tail.", "The rest of the states lies in shells that aren't named, such as most elements' outer s, or in no orbital, as between the atoms. Most metals' empty p shells aren't projected on, so their neighbours' counts and shares take in part of that weight.", "The empty d shell of Ba is projected on for the shares, and not for the counts.", "The d shell of Ba is wide enough to take in part of the neighbours' states, so its weight at the Fermi level can be too high.", "These states are calculated without spin–orbit coupling, which would split Ba 5p.", "The remaining notes are on the crystal's structure and ground state.", "r²SCAN puts the magnetic metals Cr, Fe and Co too low in energy beside many of their compounds, so one that has been made can seem unstable, most of all where that element is among its competing phases.", "r²SCAN can give a metal moments that are too large, or that the real one lacks, and can choose the wrong order."], "caution": "The crystal's structure or ground state is in some doubt; see the notes after the results.", "values": {"filled_shells": {"Ba 5p": {"electrons_per_atom": 5.9, "centre_eV": -13.49, "lower_mark_eV": -14.0, "upper_mark_eV": -12.3}, "Co 3d": {"electrons_per_atom": 7.8, "centre_eV": -2.0, "lower_mark_eV": -3.5, "upper_mark_eV": -0.6}, "Ga 4s": {"electrons_per_atom": 1.5, "centre_eV": -6.07, "lower_mark_eV": -7.5, "upper_mark_eV": -2.8}, "Ga 4p": {"electrons_per_atom": 2.7, "centre_eV": -1.88, "lower_mark_eV": -6.3, "upper_mark_eV": -0.4}}, "states_at_the_fermi_level_per_eV_per_atom": 0.6, "mean_states_per_eV_per_atom_in_ranges_from_the_fermi_level": {"−1.5 to 0 eV": 1.08, "−0.3 to 0 eV": 0.71, "0 to 0.3 eV": 0.45, "0 to 1.5 eV": 0.65}, "shares_at_the_fermi_level_percent": {"Co 3d": 46, "Ga 4p": 26, "Ba 5d": 18, "Ga 4s": 2, "the rest": 8}, "states_at_the_fermi_level_per_eV_per_atom_of_its_element": {"Ba 5d": 0.39, "Co 3d": 0.75, "Ga 4s": 0.035, "Ga 4p": 0.43}}, "structure": {"cell": {"a": 7.691, "c": 8.079}, "sites": [["Ba", "2a", 0, 0, 0], ["Ba", "4c", 0, 0.5, 0], ["Co", "8i", 0.1083, 0.1083, 0.3783], ["Ga", "8i", 0.1987, 0.1987, 0.7017]], "relaxed_in": "r²SCAN", "starting_structure": "a calculated one from the Alexandria database"}, "ground_state": {"method": "r²SCAN", "program": "our DFT code", "energy_above_hull_meV_per_atom": 229, "magnetic_order": "antiferromagnetic", "kind_of_order_is_decided_in_this_method": false}, "notes_on_the_results": {"notes": ["Within 1.5 eV of the Fermi level the density of states, per eV and atom and averaged over about 0.1 eV, is highest (1.51) at −1.00 eV. Within 1.5 eV of the Fermi level it is lowest (0.39) at +0.15 eV.", "The remaining notes are on the crystal's structure and ground state.", "The crystal's relaxation began in space group I-43m with 11 atoms in the primitive cell, and didn't keep that symmetry.", "The magnetic order is undecided, since the lowest states are too close to rank with confidence.", "The pattern of the opposed spins is in doubt, since the order that was lowest in rougher runs seems to lack a change of structure by which the ground state gained.", "Against the structure on which the magnetic orders were first compared, the lowest one's relaxation strains the crystal by up to 3.9% and shifts atoms by up to 0.10 Å."]}, "run_times": {"this_property": ["Our DFT code, r²SCAN single point with density of states, 2 runs (11 atoms, 7×7×7 k-mesh, 12×12×12 k-mesh for the density of states, spin-polarised): 5.5 to 5.6 min each on 16 vCPUs (Intel Xeon).", "Of these, the runs added for the analysis of the shells (methods run: r²SCAN) used 89 vCPU-minutes.", "Of these, the runs added for the analysis of the Fermi level (methods run: r²SCAN) used 89 vCPU-minutes.", "A calculation may also rest on runs that weren't added for it."]}}